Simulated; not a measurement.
{"formula": "Ba2Pt8As", "space_group": "Amm2", "property": "electric field gradients and quadrupole couplings", "method": {"name": "r²SCAN", "program": "dft", "known_error": "In our tests on 74 crystals, 83 quadrupole couplings of various elements lay typically 10% from the measured ones, and within 25% four times in five, though small ones can be far off."}, "notes": ["The gradients are for atoms at rest. Vzz is the tensor's principal value of largest size. A coupling is the size of eQVzz/h, for the isotope's tabulated quadrupole moment Q (Stone, IAEA, INDC(NDS)-0833, 2021). A site's number counts its element's sites in the structure's order.", "Spin–orbit coupling is left out, which can move the gradients at and beside Pt. In our tests it moved some heavy elements' by next to nothing, and Bi's in Bi₂Se₃ by over half."], "caution": "Some of these results are doubtful; see the notes after them.", "structure": {"cell": {"a": 4.268, "b": 18.279, "c": 5.591}, "sites": [["Ba", "4d", 0, 0.1224, 0], ["Pt", "2a", 0, 0, 0.4962], ["Pt", "2b", 0.5, 0, 0.151], ["Pt", "4d", 0, 0.2023, 0.4999], ["Pt", "4e", 0.5, 0.1135, 0.4978], ["Pt", "4e", 0.5, 0.2492, 0.2475], ["As", "2b", 0.5, 0, 0.7229]], "relaxed_in": "r²SCAN", "starting_structure": "a calculated one, made by putting other elements into a structure from the Materials Project or the Crystallography Open Database and relaxing it with the learned potential PET-OMat"}, "values": {"sites": {"Ba": {"Vzz_1e21_V_per_m2": 5.22, "asymmetry": 0.62, "isotope": "137Ba", "quadrupole_coupling_size_MHz": 29.8, "highest_NQR_line_MHz": 15.8}, "Pt1": {"Vzz_1e21_V_per_m2": null}, "Pt2": {"Vzz_1e21_V_per_m2": null}, "Pt3": {"Vzz_1e21_V_per_m2": null}, "Pt4": {"Vzz_1e21_V_per_m2": null}, "Pt5": {"Vzz_1e21_V_per_m2": null}, "As": {"Vzz_1e21_V_per_m2": 3.95, "asymmetry": 0.27, "Vzz_axis": "along a", "isotope": "75As", "quadrupole_coupling_size_MHz": 29.7, "highest_NQR_line_MHz": 15.0}}}, "ground_state": {"method": "r²SCAN", "program": "dft", "energy_above_hull_meV_per_atom": 0, "magnetic_order": "none"}, "notes_on_the_results": {"notes": ["In 10²¹ V/m², Vzz comes out as −8.16 (asymmetry 0.75) at Pt1, −17.7 (asymmetry 0.44) at Pt2, −20.6 (asymmetry 0.28) at Pt3, +11.5 (asymmetry 0.66) at Pt4 and +16.8 (asymmetry 0.98) at Pt5. That isn't given as a value, since it's what is left of large parts that cancel, on which our codes have disagreed.", "By Löwdin's projections, As's p orbital along the axis of Vzz holds 1.13 electrons, and the two across it 1.17 each on average. These counts move charge from anions to cations, so they compare only between sites with like neighbours, and to about 0.03 electron. In our tests an imbalance of under 0.2 electron followed the gradient poorly.", "At Ba, a coarser mesh of k-points may change the gradient by up to a quarter, or by 0.04 × 10²¹ V/m² where it is small.", "Where the asymmetry is near 1, Vzz's sign and axis say little."]}, "run_times": {"this_property": ["r²SCAN single point with electric field gradients (11 atoms, 936 k-points): 35 s on 16 vCPUs (AMD EPYC).", "r²SCAN single point with electric field gradients (11 atoms, 432 k-points): 66 s on 4 vCPUs (AMD EPYC).", "r²SCAN single point (11 atoms, 432 k-points): 88 s on 4 vCPUs (AMD EPYC).", "Together these used 20 vCPU-minutes."]}}